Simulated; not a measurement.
{"material": "amorphous HfO₂ on GaN", "family": "amorphous insulators on GaN and silicon carbide", "design": {"channel": "GaN", "host": "Hf", "guest": null, "share": 0.5, "nitrogen": 0}, "what": "one periodic stack of amorphous HfO₂ and GaN(0001), with two interfaces", "formula": "Ga120Hf35H18N120O79", "method": "Quenched from the melt with the learned potential PET-MAD, and partly relaxed in r²SCAN with the channel's inner planes held. The barriers use this stack's line-up, HSE06 edges for the channel, and dielectric-dependent PBE0 edges for the vibrating glass. The channel is two mirrored halves, whose backs are capped with hydrogen and face each other across a gap.", "check_against_measurements": {"summary": "Barriers for holes were compared with 18 photoemission values from three groups, mostly of simple oxides on GaN. A change of insulator within one group's values was 0.63 eV off, against 1.03 eV for predicting no change, but among the metal oxides alone it was hardly better than predicting no change. Barriers for electrons failed the same check (1.6 eV off, no better than no change), and oxynitrides, the interface's own dipole and the other properties are unchecked.", "properties": {"barrier for holes": {"bar": "missed, with an error in a change of 0.63 eV, where 0.5 was allowed and predicting no change gives 1.03", "least_change_taken_as_resolved": "0.65 eV"}}, "failed": {"barrier for electrons": "an error in a change of 1.63 eV, against a bar of 0.50 and 1.60 for predicting no change"}}, "caveats": ["The hybrid's gaps of these glasses can miss those of real films by about 2 eV either way. Silica's is 9.9 eV against a measured 8.9 (Afanas'ev and Stesmans, 2000), and MgO's barriers on GaN are 2.3 eV for holes and 0.1 for electrons, against a measured 1.2 and 2.8 (Supardan and colleagues, 2019)."], "caution": "Some of these results are doubtful; see the notes after them.", "against_photoemission": "In this design's mean, the barrier for holes is 0.26 eV above the median of 2 series of measurements (whose values span 1.3 eV).", "quench_ps": 13.8, "barriers_ev": {"electrons": 1.776, "holes": 1.307}, "r2scan_gap_at_one_k_point_ev": 2.352, "largest_force_left_ev_angstrom": 0.079, "structure_from_learned_potential": {"lattice_angstrom": [[9.567, 5.524, 0.0], [-9.567, 5.524, 0.0], [0.0, 0.0, 44.67]], "sites_fractional": [["Ga", 0.9977, 0.4958, 0.628], ["Ga", 0.1694, 0.8345, 0.6298], ["Ga", 0.0041, 0.9995, 0.6268], ["Ga", 0.164, 0.3325, 0.6277], ["Ga", 0.3352, 0.6615, 0.6297], ["Ga", 0.3431, 0.1665, 0.627], ["Ga", 0.499, 0.4976, 0.6277], ["Ga", 0.674, 0.8348, 0.6293], ["Ga", 0.5021, 0.9951, 0.628], ["Ga", 0.6664, 0.3313, 0.6277], ["Ga", 0.8324, 0.6635, 0.6251], ["Ga", 0.8337, 0.1659, 0.6269], ["N", 0.1671, 0.6653, 0.6156], ["N", 0.3358, 0.9959, 0.6132], ["N", 0.1724, 0.1678, 0.6147], ["N", 0.3311, 0.4971, 0.6133], ["N", 0.5033, 0.8278, 0.6143], ["N", 0.5031, 0.3343, 0.6128], ["N", 0.6657, 0.6659, 0.6137], ["N", 0.8383, 0.001, 0.6132], ["N", 0.6654, 0.1643, 0.6137], ["N", 0.8328, 0.4971, 0.6129], ["N", 0.0028, 0.8312, 0.6134], ["N", 0.9992, 0.3318, 0.6128], ["Ga", 0.1671, 0.6668, 0.571], ["Ga", 0.3335, 0.9989, 0.5699], ["Ga", 0.1678, 0.1673, 0.5703], ["Ga", 0.3329, 0.5001, 0.5701], ["Ga", 0.5004, 0.8321, 0.5706], ["Ga", 0.5006, 0.3337, 0.5696], ["Ga", 0.6659, 0.6669, 0.57], ["Ga", 0.8336, 0.9998, 0.5698], ["Ga", 0.666, 0.1662, 0.57], ["Ga", 0.8333, 0.4991, 0.5696], ["Ga", 0.0013, 0.8332, 0.5698], ["Ga", 1.0, 0.3333, 0.5696], ["N", 0.0, 0.5, 0.5556], ["N", 0.1667, 0.8333, 0.5556], ["N", 0.0, 0.0, 0.5556], ["N", 0.1667, 0.3333, 0.5556], ["N", 0.3333, 0.6667, 0.5556], ["N", 0.3333, 0.1667, 0.5556], ["N", 0.5, 0.5, 0.5556], ["N", 0.6667, 0.8333, 0.5556], ["N", 0.5, 0.0, 0.5556], ["N", 0.6667, 0.3333, 0.5556], ["N", 0.8333, 0.6667, 0.5556], ["N", 0.8333, 0.1667, 0.5556], ["Ga", 0.0, 0.5, 0.5118], ["Ga", 0.1667, 0.8333, 0.5118], ["Ga", 0.0, 0.0, 0.5118], ["Ga", 0.1667, 0.3333, 0.5118], ["Ga", 0.3333, 0.6667, 0.5118], ["Ga", 0.3333, 0.1667, 0.5118], ["Ga", 0.5, 0.5, 0.5118], ["Ga", 0.6667, 0.8333, 0.5118], ["Ga", 0.5, 0.0, 0.5118], ["Ga", 0.6667, 0.3333, 0.5118], ["Ga", 0.8333, 0.6667, 0.5118], ["Ga", 0.8333, 0.1667, 0.5118], ["N", 0.1667, 0.6667, 0.4975], ["N", 0.3333, 1.0, 0.4975], ["N", 0.1667, 0.1667, 0.4975], ["N", 0.3333, 0.5, 0.4975], ["N", 0.5, 0.8333, 0.4975], ["N", 0.5, 0.3333, 0.4975], ["N", 0.6667, 0.6667, 0.4975], ["N", 0.8333, 1.0, 0.4975], ["N", 0.6667, 0.1667, 0.4975], ["N", 0.8333, 0.5, 0.4975], ["N", 0.0, 0.8333, 0.4975], ["N", 1.0, 0.3333, 0.4975], ["Ga", 0.1667, 0.6667, 0.4537], ["Ga", 0.3333, 1.0, 0.4537], ["Ga", 0.1667, 0.1667, 0.4537], ["Ga", 0.3333, 0.5, 0.4537], ["Ga", 0.5, 0.8333, 0.4537], ["Ga", 0.5, 0.3333, 0.4537], ["Ga", 0.6667, 0.6667, 0.4537], ["Ga", 0.8333, 1.0, 0.4537], ["Ga", 0.6667, 0.1667, 0.4537], ["Ga", 0.8333, 0.5, 0.4537], ["Ga", 0.0, 0.8333, 0.4537], ["Ga", 1.0, 0.3333, 0.4537], ["N", 0.0, 0.5, 0.4394], ["N", 0.1667, 0.8333, 0.4394], ["N", 0.0, 0.0, 0.4394], ["N", 0.1667, 0.3333, 0.4394], ["N", 0.3333, 0.6667, 0.4394], ["N", 0.3333, 0.1667, 0.4394], ["N", 0.5, 0.5, 0.4394], ["N", 0.6667, 0.8333, 0.4394], ["N", 0.5, 0.0, 0.4394], ["N", 0.6667, 0.3333, 0.4394], ["N", 0.8333, 0.6667, 0.4394], ["N", 0.8333, 0.1667, 0.4394], ["Ga", 0.0, 0.5, 0.3955], ["Ga", 0.1667, 0.8333, 0.3955], ["Ga", 0.0, 0.0, 0.3955], ["Ga", 0.1667, 0.3333, 0.3955], ["Ga", 0.3333, 0.6667, 0.3955], ["Ga", 0.3333, 0.1667, 0.3955], ["Ga", 0.5, 0.5, 0.3955], ["Ga", 0.6667, 0.8333, 0.3955], ["Ga", 0.5, 0.0, 0.3955], ["Ga", 0.6667, 0.3333, 0.3955], ["Ga", 0.8333, 0.6667, 0.3955], ["Ga", 0.8333, 0.1667, 0.3955], ["N", 0.1667, 0.6667, 0.3812], ["N", 0.3333, 1.0, 0.3812], ["N", 0.1667, 0.1667, 0.3812], ["N", 0.3333, 0.5, 0.3812], ["N", 0.5, 0.8333, 0.3812], ["N", 0.5, 0.3333, 0.3812], ["N", 0.6667, 0.6667, 0.3812], ["N", 0.8333, 1.0, 0.3812], ["N", 0.6667, 0.1667, 0.3812], ["N", 0.8333, 0.5, 0.3812], ["N", 0.0, 0.8333, 0.3812], ["N", 1.0, 0.3333, 0.3812], ["H", 0.3333, 1.0, 0.3584], ["H", 0.1667, 0.1667, 0.3584], ["H", 0.3333, 0.5, 0.3584], ["H", 0.5, 0.8333, 0.3584], ["H", 0.6667, 0.6667, 0.3584], ["H", 0.6667, 0.1667, 0.3584], ["H", 0.8333, 0.5, 0.3584], ["H", 0.0, 0.8333, 0.3584], ["H", 1.0, 0.3333, 0.3584], ["Ga", 0.9984, 0.5, 0.9988], ["Ga", 0.1628, 0.8329, 0.999], ["Ga", 0.9997, 0.0074, 0.9977], ["Ga", 0.1669, 0.3344, 0.0005], ["Ga", 0.3335, 0.6645, 0.9977], ["Ga", 0.3323, 0.1687, 0.0014], ["Ga", 0.4967, 0.5005, 0.0026], ["Ga", 0.6673, 0.8358, 0.0021], ["Ga", 0.4977, 0.9979, 0.0011], ["Ga", 0.6646, 0.3339, 0.0014], ["Ga", 0.8281, 0.6659, 0.0], ["Ga", 0.8324, 0.1652, 0.0024], ["N", 0.1676, 0.6676, 0.0125], ["N", 0.3297, 0.9971, 0.0142], ["N", 0.1661, 0.1686, 0.0149], ["N", 0.3308, 0.5014, 0.0149], ["N", 0.4951, 0.8306, 0.0146], ["N", 0.4999, 0.3346, 0.0154], ["N", 0.665, 0.6669, 0.0151], ["N", 0.8344, 0.0009, 0.0156], ["N", 0.6636, 0.1663, 0.0146], ["N", 0.8324, 0.5005, 0.0143], ["N", 0.9968, 0.8357, 0.0124], ["N", 1.0, 0.336, 0.0143], ["Ga", 0.1675, 0.667, 0.0571], ["Ga", 0.3325, 0.9991, 0.058], ["Ga", 0.1661, 0.1667, 0.0581], ["Ga", 0.3326, 0.5005, 0.0584], ["Ga", 0.4987, 0.8323, 0.0581], ["Ga", 0.5, 0.3332, 0.0587], ["Ga", 0.667, 0.6669, 0.0586], ["Ga", 0.8343, 0.0001, 0.0586], ["Ga", 0.6662, 0.1665, 0.0585], ["Ga", 0.8337, 0.5002, 0.058], ["Ga", 0.9998, 0.8344, 0.0572], ["Ga", 0.0006, 0.3344, 0.058], ["N", 0.0, 0.5, 0.0725], ["N", 0.1667, 0.8333, 0.0725], ["N", 0.0, 0.0, 0.0725], ["N", 0.1667, 0.3333, 0.0725], ["N", 0.3333, 0.6667, 0.0725], ["N", 0.3333, 0.1667, 0.0725], ["N", 0.5, 0.5, 0.0725], ["N", 0.6667, 0.8333, 0.0725], ["N", 0.5, 0.0, 0.0725], ["N", 0.6667, 0.3333, 0.0725], ["N", 0.8333, 0.6667, 0.0725], ["N", 0.8333, 0.1667, 0.0725], ["Ga", 0.0, 0.5, 0.1163], ["Ga", 0.1667, 0.8333, 0.1163], ["Ga", 0.0, 0.0, 0.1163], ["Ga", 0.1667, 0.3333, 0.1163], ["Ga", 0.3333, 0.6667, 0.1163], ["Ga", 0.3333, 0.1667, 0.1163], ["Ga", 0.5, 0.5, 0.1163], ["Ga", 0.6667, 0.8333, 0.1163], ["Ga", 0.5, 0.0, 0.1163], ["Ga", 0.6667, 0.3333, 0.1163], ["Ga", 0.8333, 0.6667, 0.1163], ["Ga", 0.8333, 0.1667, 0.1163], ["N", 0.1667, 0.6667, 0.1306], ["N", 0.3333, 1.0, 0.1306], ["N", 0.1667, 0.1667, 0.1306], ["N", 0.3333, 0.5, 0.1306], ["N", 0.5, 0.8333, 0.1306], ["N", 0.5, 0.3333, 0.1306], ["N", 0.6667, 0.6667, 0.1306], ["N", 0.8333, 1.0, 0.1306], ["N", 0.6667, 0.1667, 0.1306], ["N", 0.8333, 0.5, 0.1306], ["N", 0.0, 0.8333, 0.1306], ["N", 1.0, 0.3333, 0.1306], ["Ga", 0.1667, 0.6667, 0.1744], ["Ga", 0.3333, 1.0, 0.1744], ["Ga", 0.1667, 0.1667, 0.1744], ["Ga", 0.3333, 0.5, 0.1744], ["Ga", 0.5, 0.8333, 0.1744], ["Ga", 0.5, 0.3333, 0.1744], ["Ga", 0.6667, 0.6667, 0.1744], ["Ga", 0.8333, 1.0, 0.1744], ["Ga", 0.6667, 0.1667, 0.1744], ["Ga", 0.8333, 0.5, 0.1744], ["Ga", 0.0, 0.8333, 0.1744], ["Ga", 1.0, 0.3333, 0.1744], ["N", 0.0, 0.5, 0.1888], ["N", 0.1667, 0.8333, 0.1888], ["N", 0.0, 0.0, 0.1888], ["N", 0.1667, 0.3333, 0.1888], ["N", 0.3333, 0.6667, 0.1888], ["N", 0.3333, 0.1667, 0.1888], ["N", 0.5, 0.5, 0.1888], ["N", 0.6667, 0.8333, 0.1888], ["N", 0.5, 0.0, 0.1888], ["N", 0.6667, 0.3333, 0.1888], ["N", 0.8333, 0.6667, 0.1888], ["N", 0.8333, 0.1667, 0.1888], ["Ga", 0.0, 0.5, 0.2326], ["Ga", 0.1667, 0.8333, 0.2326], ["Ga", 0.0, 0.0, 0.2326], ["Ga", 0.1667, 0.3333, 0.2326], ["Ga", 0.3333, 0.6667, 0.2326], ["Ga", 0.3333, 0.1667, 0.2326], ["Ga", 0.5, 0.5, 0.2326], ["Ga", 0.6667, 0.8333, 0.2326], ["Ga", 0.5, 0.0, 0.2326], ["Ga", 0.6667, 0.3333, 0.2326], ["Ga", 0.8333, 0.6667, 0.2326], ["Ga", 0.8333, 0.1667, 0.2326], ["N", 0.1667, 0.6667, 0.2469], ["N", 0.3333, 1.0, 0.2469], ["N", 0.1667, 0.1667, 0.2469], ["N", 0.3333, 0.5, 0.2469], ["N", 0.5, 0.8333, 0.2469], ["N", 0.5, 0.3333, 0.2469], ["N", 0.6667, 0.6667, 0.2469], ["N", 0.8333, 1.0, 0.2469], ["N", 0.6667, 0.1667, 0.2469], ["N", 0.8333, 0.5, 0.2469], ["N", 0.0, 0.8333, 0.2469], ["N", 1.0, 0.3333, 0.2469], ["H", 0.3333, 1.0, 0.2697], ["H", 0.1667, 0.1667, 0.2697], ["H", 0.3333, 0.5, 0.2697], ["H", 0.5, 0.8333, 0.2697], ["H", 0.6667, 0.6667, 0.2697], ["H", 0.6667, 0.1667, 0.2697], ["H", 0.8333, 0.5, 0.2697], ["H", 0.0, 0.8333, 0.2697], ["H", 1.0, 0.3333, 0.2697], ["O", 0.4431, 0.7587, 0.7856], ["O", 0.3161, 0.5833, 0.8887], ["Hf", 0.8874, 0.6254, 0.868], ["O", 0.4873, 0.4929, 0.9611], ["O", 0.3286, 0.6513, 0.6715], ["Hf", 0.4081, 0.05, 0.8695], ["O", 0.1526, 0.8374, 0.9557], ["Hf", 0.7813, 0.6254, 0.8017], ["O", 0.8146, 0.4428, 0.8399], ["O", 0.6493, 0.0047, 0.91], ["O", 0.2671, 0.0935, 0.7944], ["O", 0.71, 0.9244, 0.7779], ["O", 0.9094, 0.8268, 0.7828], ["O", 0.6623, 0.3412, 0.6692], ["Hf", 0.3363, 0.8141, 0.6939], ["O", 0.9992, 0.5299, 0.9581], ["O", 0.1388, 0.3744, 0.725], ["O", 0.3062, 0.2532, 0.7105], ["O", 0.2097, 0.6922, 0.7244], ["O", 0.5416, 0.7582, 0.8456], ["Hf", 0.3462, 0.2791, 0.8218], ["O", 0.657, 0.3334, 0.9583], ["Hf", 0.6778, 0.1794, 0.9346], ["O", 0.835, 0.2643, 0.8043], ["O", 0.1671, 0.3311, 0.9044], ["O", 0.964, 0.2645, 0.8566], ["Hf", 0.3369, 0.4819, 0.93], ["O", 0.4726, 0.2223, 0.7511], ["Hf", 0.0924, 0.9004, 0.8085], ["Hf", 0.3683, 0.0275, 0.7671], ["O", 0.8483, 0.2608, 0.9088], ["Hf", 0.6335, 0.4798, 0.9355], ["O", 0.4314, 0.5411, 0.7347], ["O", 0.3387, 0.1612, 0.9612], ["O", 0.029, 0.9645, 0.7244], ["Hf", 0.8703, 0.8238, 0.6937], ["O", 0.2045, 0.9606, 0.8486], ["Hf", 0.971, 0.3139, 0.6974], ["O", 0.9392, 0.0685, 0.896], ["O", 0.0698, 0.6585, 0.8933], ["O", 0.6249, 0.1317, 0.856], ["Hf", 0.7858, 0.1081, 0.8767], ["Hf", 0.5589, 0.9003, 0.816], ["O", 0.1134, 0.3624, 0.8129], ["O", 0.8337, 0.181, 0.9615], ["O", 0.0262, 0.165, 0.7756], ["Hf", 0.6847, 0.0071, 0.6973], ["O", 0.8289, 0.1644, 0.6681], ["Hf", 0.9861, 0.6653, 0.9345], ["Hf", 0.0453, 0.6416, 0.7479], ["O", 0.6392, 0.626, 0.773], ["O", 0.9848, 0.9817, 0.8315], ["Hf", 0.5202, 0.4264, 0.7564], ["O", 0.196, 0.8602, 0.6716], ["Hf", 0.1801, 0.3988, 0.8611], ["Hf", 0.3206, 0.4362, 0.6959], ["O", 0.2441, 0.0551, 0.8999], ["Hf", 0.5555, 0.7478, 0.753], ["O", 0.1721, 0.2096, 0.8471], ["Hf", 0.26, 0.72, 0.8733], ["Hf", 0.8898, 0.9812, 0.7539], ["Hf", 0.2009, 0.045, 0.6955], ["O", 0.3882, 0.8785, 0.845], ["Hf", 0.5285, 0.8285, 0.9335], ["O", 0.7436, 0.8305, 0.7258], ["O", 0.9197, 0.6844, 0.7196], ["O", 0.9579, 0.4629, 0.6686], ["O", 0.726, 0.8645, 0.6699], ["O", 0.3549, 0.8733, 0.9044], ["O", 0.4673, 0.4793, 0.6677], ["O", 0.8715, 0.1151, 0.7219], ["O", 0.4821, 0.4465, 0.9049], ["O", 0.3555, 0.6564, 0.9547], ["Hf", 0.9578, 0.1484, 0.8198], ["O", 0.6366, 0.4326, 0.7199], ["O", 0.4669, 0.225, 0.8436], ["O", 0.513, 0.9667, 0.6686], ["O", 0.5257, 0.0637, 0.7959], ["O", 0.9239, 0.4421, 0.7236], ["O", 0.6636, 0.8536, 0.9623], ["O", 0.4991, 0.0006, 0.9584], ["O", 0.8898, 0.5466, 0.7822], ["O", 0.8094, 0.6433, 0.958], ["O", 0.3399, 0.3691, 0.7817], ["O", 0.7149, 0.6249, 0.8473], ["O", 0.1732, 0.3546, 0.959], ["O", 0.5108, 0.8537, 0.7212], ["Hf", 0.6559, 0.2596, 0.82], ["Hf", 0.9844, 0.4648, 0.8124], ["O", 0.3823, 0.4555, 0.8447], ["O", 0.1759, 0.8377, 0.7735], ["O", 0.5993, 0.3995, 0.7984], ["O", 0.763, 0.0179, 0.8352], ["O", 0.949, 0.8096, 0.8885], ["Hf", 0.5428, 0.6126, 0.8686], ["Hf", 0.8202, 0.5015, 0.6944], ["Hf", 0.3273, 0.0168, 0.9359], ["O", 0.3713, 0.1486, 0.6674], ["O", 0.7947, 0.5305, 0.9071], ["O", 0.3361, 0.0026, 0.7198], ["O", 0.5086, 0.1531, 0.9098], ["O", 0.6415, 0.1525, 0.7132], ["O", 0.8275, 0.6582, 0.6668], ["Hf", 0.1699, 0.3784, 0.7685], ["O", 0.5695, 0.7051, 0.9091], ["O", 0.134, 0.555, 0.8459], ["O", 0.0065, 0.0585, 0.9585], ["Hf", 0.52, 0.225, 0.7034], ["Hf", 0.0691, 0.0038, 0.8753], ["Hf", 0.9981, 0.1983, 0.934], ["O", 0.9835, 0.709, 0.8279], ["O", 0.0257, 0.9826, 0.6681], ["O", 0.1408, 0.3392, 0.6693], ["O", 0.1076, 0.5224, 0.7743]]}, "structure_after_r2scan": {"lattice_angstrom": [[9.567, 5.524, 0.0], [-9.567, 5.524, 0.0], [0.0, 0.0, 44.67]], "sites_fractional": [["Ga", 0.9969, 0.4945, 0.6282], ["Ga", 0.1691, 0.833, 0.6296], ["Ga", 0.0033, 0.9976, 0.6269], ["Ga", 0.1634, 0.3313, 0.628], ["Ga", 0.3342, 0.6606, 0.6294], ["Ga", 0.3421, 0.1647, 0.6272], ["Ga", 0.4977, 0.4958, 0.6279], ["Ga", 0.6729, 0.8336, 0.6295], ["Ga", 0.5015, 0.9939, 0.6281], ["Ga", 0.6656, 0.3301, 0.628], ["Ga", 0.8318, 0.6623, 0.6253], ["Ga", 0.8331, 0.1648, 0.6272], ["N", 0.1662, 0.6638, 0.6154], ["N", 0.3355, 0.9948, 0.6132], ["N", 0.1717, 0.1664, 0.6149], ["N", 0.3303, 0.4957, 0.6134], ["N", 0.5028, 0.827, 0.6143], ["N", 0.5024, 0.3328, 0.613], ["N", 0.6648, 0.6645, 0.6139], ["N", 0.8377, 1.0, 0.6134], ["N", 0.6652, 0.1634, 0.6138], ["N", 0.832, 0.4957, 0.6131], ["N", 0.0022, 0.8298, 0.6134], ["N", 0.9987, 0.3306, 0.613], ["Ga", 0.1668, 0.6666, 0.571], ["Ga", 0.3337, 0.9989, 0.57], ["Ga", 0.1677, 0.1673, 0.5704], ["Ga", 0.3328, 0.4999, 0.5702], ["Ga", 0.5004, 0.8321, 0.5706], ["Ga", 0.5006, 0.3336, 0.5698], ["Ga", 0.6657, 0.6667, 0.5701], ["Ga", 0.8336, 0.9999, 0.57], ["Ga", 0.6661, 0.1662, 0.5702], ["Ga", 0.8331, 0.4989, 0.5697], ["Ga", 0.0011, 0.833, 0.5698], ["Ga", 0.9999, 0.3332, 0.5698], ["N", 0.0, 0.5, 0.5556], ["N", 0.1667, 0.8333, 0.5556], ["N", 0.0, 0.0, 0.5556], ["N", 0.1667, 0.3333, 0.5556], ["N", 0.3333, 0.6667, 0.5556], ["N", 0.3333, 0.1667, 0.5556], ["N", 0.5, 0.5, 0.5556], ["N", 0.6667, 0.8333, 0.5556], ["N", 0.5, 0.0, 0.5556], ["N", 0.6667, 0.3333, 0.5556], ["N", 0.8333, 0.6667, 0.5556], ["N", 0.8333, 0.1667, 0.5556], ["Ga", 0.0, 0.5, 0.5118], ["Ga", 0.1667, 0.8333, 0.5118], ["Ga", 0.0, 0.0, 0.5118], ["Ga", 0.1667, 0.3333, 0.5118], ["Ga", 0.3333, 0.6667, 0.5118], ["Ga", 0.3333, 0.1667, 0.5118], ["Ga", 0.5, 0.5, 0.5118], ["Ga", 0.6667, 0.8333, 0.5118], ["Ga", 0.5, 0.0, 0.5118], ["Ga", 0.6667, 0.3333, 0.5118], ["Ga", 0.8333, 0.6667, 0.5118], ["Ga", 0.8333, 0.1667, 0.5118], ["N", 0.1667, 0.6667, 0.4975], ["N", 0.3333, 1.0, 0.4975], ["N", 0.1667, 0.1667, 0.4975], ["N", 0.3333, 0.5, 0.4975], ["N", 0.5, 0.8333, 0.4975], ["N", 0.5, 0.3333, 0.4975], ["N", 0.6667, 0.6667, 0.4975], ["N", 0.8333, 1.0, 0.4975], ["N", 0.6667, 0.1667, 0.4975], ["N", 0.8333, 0.5, 0.4975], ["N", 0.0, 0.8333, 0.4975], ["N", 1.0, 0.3333, 0.4975], ["Ga", 0.1667, 0.6667, 0.4537], ["Ga", 0.3333, 1.0, 0.4537], ["Ga", 0.1667, 0.1667, 0.4537], ["Ga", 0.3333, 0.5, 0.4537], ["Ga", 0.5, 0.8333, 0.4537], ["Ga", 0.5, 0.3333, 0.4537], ["Ga", 0.6667, 0.6667, 0.4537], ["Ga", 0.8333, 1.0, 0.4537], ["Ga", 0.6667, 0.1667, 0.4537], ["Ga", 0.8333, 0.5, 0.4537], ["Ga", 0.0, 0.8333, 0.4537], ["Ga", 1.0, 0.3333, 0.4537], ["N", 0.0, 0.5, 0.4394], ["N", 0.1667, 0.8333, 0.4394], ["N", 0.0, 0.0, 0.4394], ["N", 0.1667, 0.3333, 0.4394], ["N", 0.3333, 0.6667, 0.4394], ["N", 0.3333, 0.1667, 0.4394], ["N", 0.5, 0.5, 0.4394], ["N", 0.6667, 0.8333, 0.4394], ["N", 0.5, 0.0, 0.4394], ["N", 0.6667, 0.3333, 0.4394], ["N", 0.8333, 0.6667, 0.4394], ["N", 0.8333, 0.1667, 0.4394], ["Ga", 0.0, 0.5, 0.3955], ["Ga", 0.1667, 0.8333, 0.3955], ["Ga", 0.0, 0.0, 0.3955], ["Ga", 0.1667, 0.3333, 0.3955], ["Ga", 0.3333, 0.6667, 0.3955], ["Ga", 0.3333, 0.1667, 0.3955], ["Ga", 0.5, 0.5, 0.3955], ["Ga", 0.6667, 0.8333, 0.3955], ["Ga", 0.5, 0.0, 0.3955], ["Ga", 0.6667, 0.3333, 0.3955], ["Ga", 0.8333, 0.6667, 0.3955], ["Ga", 0.8333, 0.1667, 0.3955], ["N", 0.1667, 0.6667, 0.3812], ["N", 0.3333, 1.0, 0.3812], ["N", 0.1667, 0.1667, 0.3812], ["N", 0.3333, 0.5, 0.3812], ["N", 0.5, 0.8333, 0.3812], ["N", 0.5, 0.3333, 0.3812], ["N", 0.6667, 0.6667, 0.3812], ["N", 0.8333, 1.0, 0.3812], ["N", 0.6667, 0.1667, 0.3812], ["N", 0.8333, 0.5, 0.3812], ["N", 0.0, 0.8333, 0.3812], ["N", 1.0, 0.3333, 0.3812], ["H", 0.3333, 1.0, 0.3584], ["H", 0.1667, 0.1667, 0.3584], ["H", 0.3333, 0.5, 0.3584], ["H", 0.5, 0.8333, 0.3584], ["H", 0.6667, 0.6667, 0.3584], ["H", 0.6667, 0.1667, 0.3584], ["H", 0.8333, 0.5, 0.3584], ["H", 0.0, 0.8333, 0.3584], ["H", 1.0, 0.3333, 0.3584], ["Ga", 0.9993, 0.5037, 0.9987], ["Ga", 0.164, 0.8355, 0.9989], ["Ga", 0.0011, 0.0098, 0.9976], ["Ga", 0.1681, 0.3375, 0.0002], ["Ga", 0.3343, 0.6669, 0.9976], ["Ga", 0.3337, 0.1716, 0.0014], ["Ga", 0.4974, 0.503, 0.0025], ["Ga", 0.6681, 0.8387, 0.0016], ["Ga", 0.4992, 0.0005, 0.0011], ["Ga", 0.6659, 0.3358, 0.0014], ["Ga", 0.8281, 0.6676, 0.9998], ["Ga", 0.8345, 0.1682, 0.0023], ["N", 0.169, 0.6705, 0.0127], ["N", 0.331, 0.9998, 0.0142], ["N", 0.1673, 0.1713, 0.0148], ["N", 0.3319, 0.504, 0.0149], ["N", 0.4961, 0.8331, 0.0145], ["N", 0.5013, 0.3373, 0.0154], ["N", 0.6657, 0.6698, 0.0149], ["N", 0.8357, 0.0032, 0.0155], ["N", 0.6653, 0.1685, 0.0146], ["N", 0.8329, 0.5029, 0.0144], ["N", 0.9975, 0.8374, 0.0123], ["N", 0.0015, 0.3393, 0.0143], ["Ga", 0.1677, 0.6674, 0.0571], ["Ga", 0.3327, 0.9994, 0.058], ["Ga", 0.1661, 0.1671, 0.058], ["Ga", 0.3326, 0.5008, 0.0583], ["Ga", 0.4987, 0.8325, 0.058], ["Ga", 0.5001, 0.3336, 0.0587], ["Ga", 0.6671, 0.6673, 0.0584], ["Ga", 0.8344, 0.0003, 0.0584], ["Ga", 0.6663, 0.1668, 0.0584], ["Ga", 0.8338, 0.5006, 0.058], ["Ga", 0.9997, 0.8345, 0.0571], ["Ga", 0.0008, 0.3349, 0.0579], ["N", 0.0, 0.5, 0.0725], ["N", 0.1667, 0.8333, 0.0725], ["N", 0.0, 0.0, 0.0725], ["N", 0.1667, 0.3333, 0.0725], ["N", 0.3333, 0.6667, 0.0725], ["N", 0.3333, 0.1667, 0.0725], ["N", 0.5, 0.5, 0.0725], ["N", 0.6667, 0.8333, 0.0725], ["N", 0.5, 0.0, 0.0725], ["N", 0.6667, 0.3333, 0.0725], ["N", 0.8333, 0.6667, 0.0725], ["N", 0.8333, 0.1667, 0.0725], ["Ga", 0.0, 0.5, 0.1163], ["Ga", 0.1667, 0.8333, 0.1163], ["Ga", 0.0, 0.0, 0.1163], ["Ga", 0.1667, 0.3333, 0.1163], ["Ga", 0.3333, 0.6667, 0.1163], ["Ga", 0.3333, 0.1667, 0.1163], ["Ga", 0.5, 0.5, 0.1163], ["Ga", 0.6667, 0.8333, 0.1163], ["Ga", 0.5, 0.0, 0.1163], ["Ga", 0.6667, 0.3333, 0.1163], ["Ga", 0.8333, 0.6667, 0.1163], ["Ga", 0.8333, 0.1667, 0.1163], ["N", 0.1667, 0.6667, 0.1306], ["N", 0.3333, 1.0, 0.1306], ["N", 0.1667, 0.1667, 0.1306], ["N", 0.3333, 0.5, 0.1306], ["N", 0.5, 0.8333, 0.1306], ["N", 0.5, 0.3333, 0.1306], ["N", 0.6667, 0.6667, 0.1306], ["N", 0.8333, 1.0, 0.1306], ["N", 0.6667, 0.1667, 0.1306], ["N", 0.8333, 0.5, 0.1306], ["N", 0.0, 0.8333, 0.1306], ["N", 1.0, 0.3333, 0.1306], ["Ga", 0.1667, 0.6667, 0.1744], ["Ga", 0.3333, 1.0, 0.1744], ["Ga", 0.1667, 0.1667, 0.1744], ["Ga", 0.3333, 0.5, 0.1744], ["Ga", 0.5, 0.8333, 0.1744], ["Ga", 0.5, 0.3333, 0.1744], ["Ga", 0.6667, 0.6667, 0.1744], ["Ga", 0.8333, 1.0, 0.1744], ["Ga", 0.6667, 0.1667, 0.1744], ["Ga", 0.8333, 0.5, 0.1744], ["Ga", 0.0, 0.8333, 0.1744], ["Ga", 1.0, 0.3333, 0.1744], ["N", 0.0, 0.5, 0.1888], ["N", 0.1667, 0.8333, 0.1888], ["N", 0.0, 0.0, 0.1888], ["N", 0.1667, 0.3333, 0.1888], ["N", 0.3333, 0.6667, 0.1888], ["N", 0.3333, 0.1667, 0.1888], ["N", 0.5, 0.5, 0.1888], ["N", 0.6667, 0.8333, 0.1888], ["N", 0.5, 0.0, 0.1888], ["N", 0.6667, 0.3333, 0.1888], ["N", 0.8333, 0.6667, 0.1888], ["N", 0.8333, 0.1667, 0.1888], ["Ga", 0.0, 0.5, 0.2326], ["Ga", 0.1667, 0.8333, 0.2326], ["Ga", 0.0, 0.0, 0.2326], ["Ga", 0.1667, 0.3333, 0.2326], ["Ga", 0.3333, 0.6667, 0.2326], ["Ga", 0.3333, 0.1667, 0.2326], ["Ga", 0.5, 0.5, 0.2326], ["Ga", 0.6667, 0.8333, 0.2326], ["Ga", 0.5, 0.0, 0.2326], ["Ga", 0.6667, 0.3333, 0.2326], ["Ga", 0.8333, 0.6667, 0.2326], ["Ga", 0.8333, 0.1667, 0.2326], ["N", 0.1667, 0.6667, 0.2469], ["N", 0.3333, 1.0, 0.2469], ["N", 0.1667, 0.1667, 0.2469], ["N", 0.3333, 0.5, 0.2469], ["N", 0.5, 0.8333, 0.2469], ["N", 0.5, 0.3333, 0.2469], ["N", 0.6667, 0.6667, 0.2469], ["N", 0.8333, 1.0, 0.2469], ["N", 0.6667, 0.1667, 0.2469], ["N", 0.8333, 0.5, 0.2469], ["N", 0.0, 0.8333, 0.2469], ["N", 1.0, 0.3333, 0.2469], ["H", 0.3333, 1.0, 0.2697], ["H", 0.1667, 0.1667, 0.2697], ["H", 0.3333, 0.5, 0.2697], ["H", 0.5, 0.8333, 0.2697], ["H", 0.6667, 0.6667, 0.2697], ["H", 0.6667, 0.1667, 0.2697], ["H", 0.8333, 0.5, 0.2697], ["H", 0.0, 0.8333, 0.2697], ["H", 1.0, 0.3333, 0.2697], ["O", 0.4436, 0.7587, 0.7856], ["O", 0.3164, 0.5868, 0.8879], ["Hf", 0.8868, 0.6164, 0.8686], ["O", 0.4885, 0.4961, 0.9612], ["O", 0.3262, 0.6509, 0.6711], ["Hf", 0.4151, 0.0494, 0.8697], ["O", 0.1541, 0.8436, 0.9558], ["Hf", 0.7825, 0.6279, 0.8025], ["O", 0.8148, 0.44, 0.8406], ["O", 0.6535, 0.0078, 0.9098], ["O", 0.2696, 0.0896, 0.7962], ["O", 0.709, 0.9203, 0.7779], ["O", 0.9126, 0.8297, 0.7844], ["O", 0.661, 0.3394, 0.6694], ["Hf", 0.3362, 0.8112, 0.6939], ["O", 0.9991, 0.5388, 0.9585], ["O", 0.1372, 0.3703, 0.7254], ["O", 0.3049, 0.2476, 0.7106], ["O", 0.2067, 0.6911, 0.7242], ["O", 0.5566, 0.7591, 0.8438], ["Hf", 0.3526, 0.2815, 0.8218], ["O", 0.6583, 0.3332, 0.9587], ["Hf", 0.6839, 0.183, 0.9344], ["O", 0.8355, 0.2674, 0.8039], ["O", 0.1723, 0.3345, 0.9041], ["O", 0.969, 0.2661, 0.8566], ["Hf", 0.3407, 0.488, 0.9295], ["O", 0.4708, 0.221, 0.7518], ["Hf", 0.0968, 0.8959, 0.8098], ["Hf", 0.3697, 0.0267, 0.7676], ["O", 0.8532, 0.2625, 0.9086], ["Hf", 0.6326, 0.4782, 0.9358], ["O", 0.4309, 0.5377, 0.7349], ["O", 0.3425, 0.1665, 0.9613], ["O", 0.0271, 0.9624, 0.7245], ["Hf", 0.8683, 0.8213, 0.6939], ["O", 0.2058, 0.9434, 0.8508], ["Hf", 0.9701, 0.3125, 0.6979], ["O", 0.9448, 0.0691, 0.8959], ["O", 0.0677, 0.6539, 0.8941], ["O", 0.6312, 0.1331, 0.8558], ["Hf", 0.7908, 0.11, 0.8763], ["Hf", 0.5676, 0.9013, 0.8152], ["O", 0.1174, 0.3645, 0.8131], ["O", 0.8383, 0.1845, 0.9615], ["O", 0.0266, 0.1616, 0.7766], ["Hf", 0.6838, 0.0058, 0.6977], ["O", 0.8282, 0.1629, 0.6684], ["Hf", 0.9855, 0.6731, 0.9343], ["Hf", 0.0438, 0.6396, 0.7483], ["O", 0.6409, 0.6261, 0.7733], ["O", 0.991, 0.9759, 0.8341], ["Hf", 0.5218, 0.426, 0.757], ["O", 0.1963, 0.8584, 0.6714], ["Hf", 0.1843, 0.4023, 0.8609], ["Hf", 0.3182, 0.4286, 0.6965], ["O", 0.2491, 0.0597, 0.9002], ["Hf", 0.5545, 0.7447, 0.7531], ["O", 0.175, 0.2103, 0.8461], ["Hf", 0.2575, 0.722, 0.8733], ["Hf", 0.89, 0.9794, 0.7542], ["Hf", 0.1991, 0.0381, 0.6957], ["O", 0.401, 0.8786, 0.8464], ["Hf", 0.5263, 0.8327, 0.9333], ["O", 0.743, 0.8289, 0.7262], ["O", 0.9188, 0.6825, 0.7199], ["O", 0.9573, 0.4616, 0.6688], ["O", 0.7248, 0.8623, 0.67], ["O", 0.355, 0.8724, 0.9055], ["O", 0.4635, 0.4744, 0.6678], ["O", 0.8698, 0.1135, 0.7226], ["O", 0.4839, 0.4489, 0.9051], ["O", 0.3556, 0.6601, 0.955], ["Hf", 0.9718, 0.1464, 0.8214], ["O", 0.6357, 0.4307, 0.7202], ["O", 0.4662, 0.2194, 0.8438], ["O", 0.5133, 0.9653, 0.6686], ["O", 0.5279, 0.063, 0.796], ["O", 0.922, 0.4403, 0.7239], ["O", 0.6624, 0.8583, 0.962], ["O", 0.5016, 0.0047, 0.9587], ["O", 0.8886, 0.5475, 0.7829], ["O", 0.8067, 0.6454, 0.9579], ["O", 0.3386, 0.3638, 0.7816], ["O", 0.7188, 0.6241, 0.8484], ["O", 0.1753, 0.3589, 0.9589], ["O", 0.5098, 0.85, 0.7212], ["Hf", 0.6584, 0.259, 0.8198], ["Hf", 0.985, 0.4638, 0.8125], ["O", 0.3867, 0.4568, 0.8451], ["O", 0.176, 0.8353, 0.7741], ["O", 0.597, 0.3981, 0.7994], ["O", 0.774, 0.0204, 0.8351], ["O", 0.9517, 0.8037, 0.8919], ["Hf", 0.5461, 0.6142, 0.8686], ["Hf", 0.8191, 0.5002, 0.6947], ["Hf", 0.331, 0.0217, 0.936], ["O", 0.3689, 0.1464, 0.6675], ["O", 0.7922, 0.5259, 0.9077], ["O", 0.3359, 0.0007, 0.7202], ["O", 0.5134, 0.1556, 0.91], ["O", 0.6387, 0.15, 0.7135], ["O", 0.8272, 0.6564, 0.6669], ["Hf", 0.1688, 0.3748, 0.7689], ["O", 0.561, 0.7041, 0.9093], ["O", 0.136, 0.5569, 0.8458], ["O", 0.0105, 0.0616, 0.9584], ["Hf", 0.5177, 0.2234, 0.7035], ["Hf", 0.0694, 0.9951, 0.8771], ["Hf", 0.0031, 0.2019, 0.9338], ["O", 0.9841, 0.7041, 0.8288], ["O", 0.0244, 0.9784, 0.6681], ["O", 0.1395, 0.3366, 0.6696], ["O", 0.104, 0.518, 0.774]]}, "definitions": "The barrier for holes is the channel's valence edge less the insulator's, and that for electrons is the insulator's conduction edge less the channel's. By our own rule, the glass's valence edge passes over one filled level for every 20 anions, which in oxides usually puts it 0.2 to 0.7 eV under the highest, and with nitrogen can put it further. Its conduction edge passes over up to as many empty levels that are spread over fewer than ten atoms.", "notes_on_the_results": {"known_limit": "Against 12 measured cases on GaN and SiC, ten of this method's conduction edges were within about 0.8 eV, as often high as low. MgO's was about 3 eV too low, and that of an oxide of Al and Ti 1.5 eV too high. So a change in the barrier for electrons between insulators was no better than predicting none. "}, "run_times": ["r²SCAN and HSE06 on the channel's crystal (4 atoms): 11 s on 16 vCPUs (Intel Xeon).", "melt, quench and vibrations of the glass with PET-MAD, 6 runs (99 atoms): 858 to 1,550 s each on 4 vCPUs (AMD EPYC, Intel Xeon).", "r²SCAN relaxation of the glass in the DFT code, 6 runs (99 atoms): 121 to 575 s each on 16 vCPUs (AMD EPYC, Intel Xeon).", "levels of the glass in the DFT code, once with HSE06 and twice with dielectric-dependent PBE0, 6 runs (99 atoms): 457 to 883 s each on 16 vCPUs (AMD EPYC, Intel Xeon).", "melt and quench of the insulator on the channel with PET-MAD, 10 runs (282 atoms): 801 to 1,648 s each on 16 vCPUs (AMD EPYC, Intel Xeon).", "r²SCAN relaxation of the stack in the DFT code, 10 runs (372 atoms): 366 to 898 s each on 16 vCPUs (AMD EPYC, Intel Xeon)."]}